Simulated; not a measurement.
{"material": "amorphous As₁₀Se₆₀S₃₀", "family": "selector and phase-change alloys", "design": {"base": "Se", "second": "As", "second_percent": 10, "third": "S", "third_percent": 30, "fourth": null, "fourth_percent": 0}, "nominal_atomic_percent": {"As": 10.0, "S": 30.0, "Se": 60.0}, "method": "One cell of this glass, which learned potentials quenched from the melt and DFT then relaxed. One cell's values scatter about the glass's. The melts were cooled under a load, which was chosen to bring six trial glasses near their measured densities. So fast a quench leaves more disorder than a real glass has, and the composition may really crystallise or unmix. VASP then calculated the cells in r²SCAN+rVV10 at one k-point, without spin. A cell counts as relaxed if no force is over 0.15 eV/Å. A learned potential proposes how the ions follow a strain or a field, and directions in which it slides are pinned. That can leave one cell's modulus a fifth too high. The moduli are Voigt's averages, an upper bound. Neighbours are counted within 0.4 Å of the sum of their covalent radii but not across four-membered rings, and their means are over the atoms. The mean bond length averages each kind of bond's median. The formation energy is from the elements' crystals and molecules, whose runs had their own cutoff and k-meshes, with no correction. The electrons' responses are plain r²SCAN's. The spectrum is of independent electrons on a finer mesh, with the empty bands raised by HSE06's shift. Tauc's line is fitted where α is 100,000 to 400,000 per cm. The index is at 1550 nm, from that spectrum alone. The index leaves out the defects' absorption, below the Tauc gap or under 0.25 eV in r²SCAN. A nearly gapless cell's index can be a fifth from the others'.", "check_against_measurements": {"summary": "Against measurements on chalcogenide films and glasses, this method's mean error, and its root-mean-square error in a change, were: density 3% low and 4% (32 cases, and 1 with no value); Young's modulus 14% low and 20% (32 cases); index 7% high and 11% (18 cases); dielectric constant κ 4% high and 24% (8 cases, and 2 with no value); Tauc gap 22% low and 29% (27 cases). Over amorphous materials of all sorts, they were 1% high and 2% for 50 bond lengths, and 1% high and 13% for 53 coordination numbers. Between like materials the Tauc gap did no better than predicting no change. There were too few cases to judge dielectric constant κ. No formation energy or thermal conductivity was compared.", "properties": {"density": {"bar": "met", "least_change_taken_as_resolved": "10%"}, "Young's modulus": {"bar": "missed, with an error in a change of 20%, against a bar of 13% and 44% for predicting no change", "least_change_taken_as_resolved": "22%"}, "refractive index": {"bar": "missed, with an error in a change of 11%, against a bar of 3.5% and 22% for predicting no change", "least_change_taken_as_resolved": "13%"}, "mean bond length": {"bar": "missed, with an error in a change of 2.7% among films, against a bar of 2% and 22% for predicting no change", "least_change_taken_as_resolved": "4%"}, "mean coordination number": {"bar": "missed, with an error in a change of 13% (15% among films), against a bar of 10% and 69% for predicting no change", "least_change_taken_as_resolved": "17%"}}, "failed": {"Tauc gap, between like materials": "an error in a change of 29%, against a bar of 9% and 24% for predicting no change"}}, "atoms_in_the_cell": {"As": 10, "S": 30, "Se": 60}, "density_g_per_cm3": 3.649, "youngs_modulus_gpa": 12.989, "mean_coordination": 2.1, "mean_bond_length_angstrom": 2.294, "formation_energy_ev_per_atom": 0.065, "static_dielectric_constant": 7.717, "refractive_index": 2.521, "tauc_gap_ev": 1.488, "bulk_modulus_gpa": 10.583, "shear_modulus_gpa": 5.013, "electronic_dielectric_constant": 6.335, "hse06_gap_between_levels_at_gamma_ev": 1.339, "failures": [], "structure_from_the_learned_potential": {"cubic_cell_side_angstrom": 14.338, "positions_angstrom": {"As": [[3.482, 13.941, 0.524], [11.885, 13.627, 12.608], [13.233, 12.128, 9.142], [5.327, 0.812, 8.69], [0.063, 9.965, 7.273], [10.554, 3.342, 13.766], [9.025, 8.95, 13.531], [9.14, 12.461, 14.265], [3.179, 12.979, 3.862], [5.264, 13.343, 11.668]], "S": [[10.218, 5.105, 0.859], [6.765, 0.711, 11.404], [0.518, 12.317, 12.246], [4.32, 3.295, 10.994], [6.541, 11.791, 10.56], [5.373, 6.732, 2.744], [9.862, 13.976, 9.988], [7.468, 1.871, 0.315], [10.063, 11.646, 1.869], [7.311, 7.032, 11.103], [0.285, 1.004, 6.754], [10.53, 7.08, 8.183], [0.282, 6.267, 6.995], [13.147, 10.27, 3.724], [11.762, 0.038, 0.448], [5.017, 3.092, 9.138], [1.023, 11.515, 8.647], [0.263, 3.436, 2.893], [7.637, 7.3, 14.181], [6.438, 9.263, 5.03], [1.78, 2.426, 3.689], [9.069, 10.228, 7.58], [12.621, 11.354, 7.094], [8.225, 8.482, 4.625], [12.892, 5.569, 6.227], [10.709, 11.702, 12.811], [3.589, 12.1, 1.823], [6.18, 7.489, 12.729], [1.94, 11.089, 13.035], [8.57, 6.691, 7.828]], "Se": [[12.391, 0.361, 4.194], [11.488, 8.485, 1.202], [9.482, 3.735, 10.261], [5.248, 7.006, 8.759], [10.021, 0.655, 11.894], [8.101, 12.276, 7.449], [3.647, 14.045, 10.059], [12.859, 2.025, 5.755], [12.587, 7.043, 14.055], [2.608, 3.706, 5.407], [12.596, 10.169, 10.421], [6.106, 10.815, 3.449], [5.364, 12.571, 4.837], [4.466, 6.087, 6.761], [2.485, 9.058, 10.066], [0.167, 1.284, 8.878], [1.08, 5.0, 1.486], [3.508, 6.975, 10.364], [12.951, 3.009, 13.599], [9.69, 3.353, 3.937], [1.131, 3.517, 9.032], [10.148, 5.005, 12.072], [3.203, 7.972, 6.01], [7.684, 1.324, 4.836], [2.36, 3.591, 0.12], [9.747, 9.905, 5.553], [6.036, 11.821, 8.396], [2.193, 10.901, 4.657], [3.543, 10.591, 11.57], [11.258, 4.743, 2.747], [1.485, 3.691, 11.299], [3.491, 7.894, 2.652], [4.516, 2.428, 5.583], [4.457, 4.649, 0.051], [7.497, 10.761, 13.993], [1.127, 0.176, 0.64], [8.804, 8.688, 11.119], [12.105, 12.545, 1.622], [1.303, 7.037, 5.101], [3.848, 0.508, 6.786], [11.635, 2.791, 9.609], [8.006, 4.715, 4.859], [6.577, 0.228, 1.44], [3.37, 8.647, 0.422], [0.758, 10.691, 2.791], [10.667, 13.395, 5.159], [13.543, 8.521, 9.034], [8.78, 13.753, 3.862], [11.46, 7.312, 6.159], [8.297, 4.576, 7.217], [1.08, 0.104, 12.639], [10.76, 1.082, 8.395], [7.731, 1.173, 7.115], [13.675, 4.655, 12.054], [1.953, 7.242, 13.519], [4.489, 1.117, 2.13], [14.252, 8.365, 13.061], [12.63, 8.174, 3.268], [5.094, 4.602, 2.32], [6.004, 2.229, 12.83]]}}, "structure_relaxed_by_dft": {"cubic_cell_side_angstrom": 14.317, "positions_angstrom": {"As": [[3.496, 13.977, 0.43], [11.934, 13.424, 12.799], [13.367, 12.327, 9.043], [5.196, 1.003, 8.54], [0.195, 10.066, 7.249], [10.408, 3.337, 13.645], [8.859, 8.917, 13.763], [9.068, 12.451, 0.012], [3.229, 12.966, 3.794], [5.427, 13.23, 11.554]], "S": [[10.049, 5.179, 0.656], [6.848, 0.667, 11.329], [0.628, 12.434, 12.018], [4.038, 3.013, 11.044], [6.695, 11.515, 10.648], [5.29, 6.751, 2.685], [9.853, 13.595, 10.221], [7.482, 1.825, 0.329], [9.825, 11.846, 2.117], [7.424, 7.293, 10.967], [0.194, 1.098, 6.765], [10.552, 6.825, 8.141], [0.403, 6.433, 7.029], [13.21, 10.109, 3.944], [11.791, 14.287, 0.634], [5.014, 3.165, 9.336], [1.15, 11.546, 8.706], [0.216, 3.571, 2.872], [7.338, 7.293, 14.061], [6.416, 9.24, 4.908], [1.711, 2.526, 3.666], [9.524, 9.986, 7.491], [12.888, 11.604, 6.94], [8.197, 8.39, 4.57], [13.079, 5.507, 6.285], [10.74, 11.516, 13.094], [3.497, 12.106, 1.727], [6.105, 7.669, 12.441], [1.977, 11.166, 12.855], [8.598, 6.491, 7.727]], "Se": [[12.249, 0.396, 4.248], [11.474, 8.511, 1.431], [9.034, 3.37, 10.17], [5.221, 6.941, 8.739], [10.105, 0.465, 12.001], [8.499, 11.952, 7.633], [3.897, 13.751, 9.769], [12.714, 2.071, 5.793], [12.475, 7.259, 14.037], [2.642, 3.81, 5.326], [12.461, 10.417, 10.247], [6.245, 10.856, 3.351], [5.501, 12.622, 4.678], [4.524, 6.0, 6.717], [2.437, 9.055, 9.972], [0.028, 1.418, 8.894], [1.009, 5.147, 1.448], [3.414, 6.93, 10.26], [12.82, 3.176, 13.547], [9.71, 3.362, 3.716], [0.925, 3.668, 8.943], [9.861, 4.797, 11.805], [3.36, 7.913, 5.871], [7.811, 1.349, 5.789], [2.254, 3.737, 0.049], [9.804, 9.769, 5.33], [6.388, 11.385, 8.484], [2.339, 10.88, 4.627], [3.581, 10.574, 11.434], [11.16, 4.75, 2.498], [1.232, 3.939, 11.218], [3.455, 7.95, 2.571], [4.609, 2.6, 5.386], [4.429, 4.641, 14.313], [7.357, 10.81, 14.051], [1.148, 0.269, 0.442], [9.002, 8.852, 11.343], [11.959, 12.461, 1.852], [1.373, 7.085, 5.063], [3.972, 0.622, 6.516], [11.23, 2.567, 9.454], [7.987, 4.649, 4.662], [6.582, 0.272, 1.598], [3.381, 8.639, 0.303], [0.717, 10.748, 2.882], [10.67, 13.286, 5.287], [13.42, 8.693, 8.939], [8.585, 13.885, 4.422], [11.521, 7.091, 6.114], [8.332, 4.421, 7.015], [1.185, 0.253, 12.419], [10.7, 0.601, 8.431], [7.621, 0.766, 8.051], [13.479, 4.884, 12.048], [1.818, 7.332, 13.451], [4.448, 1.157, 2.085], [14.167, 8.614, 13.113], [12.816, 8.028, 3.324], [4.962, 4.605, 2.284], [6.075, 2.109, 12.852]]}}, "run_times": ["melt and quench on a learned NEP in LAMMPS, and an anneal on PET-MAD-S 1.6, 6 runs (100 atoms): 946 to 1,161 s each on 4 vCPUs (AMD EPYC).", "r²SCAN+rVV10 relaxation in VASP, 6 runs (100 atoms): 587 to 3,113 s each on 16 vCPUs (AMD EPYC, Intel Xeon).", "r²SCAN response to a field in VASP, 4 runs (100 atoms): 1,110 to 2,406 s each on 16 vCPUs (AMD EPYC, Intel Xeon).", "r²SCAN+rVV10 force constants in VASP, 4 runs (100 atoms): 492 to 898 s each on 16 vCPUs (AMD EPYC, Intel Xeon).", "r²SCAN+rVV10 elastic constants in VASP, 6 runs (100 atoms): 821 to 1,316 s each on 16 vCPUs (AMD EPYC, Intel Xeon).", "HSE06 levels in VASP, 4 runs (100 atoms): 160 to 312 s each on 16 vCPUs (AMD EPYC, Intel Xeon).", "r²SCAN optical spectrum in VASP, 4 runs (100 atoms): 554 to 1,021 s each on 16 vCPUs (AMD EPYC, Intel Xeon)."]}